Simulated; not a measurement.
{"formula": "Cs4Fe2O5", "space_group": "C2/c", "property": "magnetocrystalline anisotropy and orbital moments", "method": {"name": "r²SCAN with spin–orbit coupling, in the projected form, by second variation, without the spins' canting", "program": "dft", "known_error": "On insulators with first-row d³ or high-spin d⁵ ions in our tests, it missed the measured anisotropy by up to 0.35 meV per magnetic atom. On eight of those in the DFT code, second variation missed by up to 0.13 meV, which was half of that crystal's measured value, and gave the wrong sign for one with a tiny anisotropy. r²SCAN has no unique form for spins that can tilt. On 60 random magnets with small cells, in the DFT code but with older PAW data and coarser k-meshes, the spin–orbit part in its multicollinear form, which we trust less, differed from the projected form's by a median of 21%, and had the other sign for 6."}, "notes": ["These values belong to the calculated collinear order, which may well not be the real one, and another order would have others.", "The anisotropy is for 0 K, and includes the dipolar energy. We haven't tested the orbital moments against measurements.", "An element's sites are numbered as they come in the structure.", "The remaining notes are on the crystal's structure and ground state.", "In our tests on oxides, the gap in r²SCAN with a U missed measured ones by 0.5 eV on average, and was about as often too wide as too narrow.", "r²SCAN+U can choose the wrong magnetic order, or give one to a crystal that really has none."], "caution": "Some of these results are doubtful; see the notes after them.", "values": {"anisotropy_constant_MJ_per_m3": 0.036, "anisotropy_energy_meV_per_magnetic_atom": 0.028, "easy_axis": "[−0.96 0 1]", "hard_axis": "b", "direction_is_clear_of_the_known_error": false, "orbital_moments_μB": {"spins along [−0.96 0 1]": {"Fe": 0.017, "O3": 0.003}, "spins along [1 0 0.93]": {"Fe": 0.017, "O3": 0.001}}}, "structure": {"cell": {"a": 7.454, "b": 18.169, "c": 7.689, "beta": 107.13}, "sites": [["Cs", "4e", 0, 0.0183, 0.25], ["Cs", "4e", 0, 0.4661, 0.25], ["Cs", "8f", 0.1542, 0.3214, 0.614], ["Fe", "8f", 0.1487, 0.1585, 0.9006], ["O", "4c", 0.25, 0.25, 0], ["O", "8f", 0.1204, 0.1526, 0.6422], ["O", "8f", 0.2224, 0.4186, 0.9682]], "relaxed_in": "r²SCAN+U (U = 2.5 eV on Fe)", "starting_structure": "a calculated one from the Materials Project"}, "ground_state": {"method": "r²SCAN+U", "program": "dft", "energy_above_hull_meV_per_atom": 0, "magnetic_order": "antiferromagnetic"}, "notes_on_the_results": {"notes": ["In the calculated order, spins are opposed in all of the Fe–Fe pairs at 2.69 Å and in all at 3.78 Å. The real crystal's pattern can be another.", "Spin–orbit coupling is added to the collinear state by second variation. In r²SCAN the spin moments within atomic spheres are Fe ±3.47, O3 ±0.26 μB. This calculation leaves out the U, so its moments and gap differ from the ground state's. Without spin–orbit coupling, and on a rough k-mesh, the gap is about 2.4 eV.", "The easiest direction comes out as [−0.96 0 1]. Spins along [1 0 0.93] cost 0.0282 meV per magnetic atom more, and along b, the hardest, 0.1058. The barrier between the first two is K = 0.0363 MJ/m³, to within about 0.0017 from the k-points and their smearing. K is less than semilocal functionals usually miss by in an insulator, so which direction is easier isn't settled.", "In meV per magnetic atom, the energy along [1 0 0.93] less that along [−0.96 0 1] is made of −0.018 from spin–orbit coupling in second variation and +0.046 from the dipolar fields between the atoms (without a sample's shape). Half the change in each element's spin–orbit energy is Cs −0.010, Fe −0.037, O +0.028. That splits what two elements cause together equally between them, and would add up to the first part if second order were exact.", "Orbital moments are means over a site's atoms, projected on orthogonalised (Löwdin) atomic orbitals, in second variation, and positive where parallel to the atom's spin.", "The dipolar part is summed over the spin density of the run without spin–orbit coupling. It leaves out each atom's field on itself, taking an atom to be all the points that lie nearest to it. With touching spheres as the atoms, it would be +0.060 meV per magnetic atom, in place of +0.046.", "In its projected form, r²SCAN sees the spin density only along the direction that is being tested, so a tilt of the spins away from that direction has no exchange field. Symmetry lets the spins cant when they lie along some of these directions. The projected form leaves out the energy of that canting, which can exceed the whole anisotropy, and reverse its sign. Second variation in the multicollinear form, which includes canting but can also give an ion a false anisotropy, above all one of spin ½, would make the whole energy along [1 0 0.93] less that along [−0.96 0 1] −0.0032 meV per magnetic atom, in place of +0.0282, and [102] the easiest direction.", "The finest k-mesh has 216 points, with a smearing of 0.05 eV. The directions are compared by their free energies at that smearing. The PAW data and the cutoff, of 594 eV, are the defaults of the DFT code.", "The remaining notes are on the crystal's structure and ground state.", "Learned potentials relaxed some other structures of this formula and put them higher, and DFT didn't calculate them, so one may still be lower."]}, "run_times": {"this_property": ["r²SCAN single point (22 atoms, 3×3×3 k-mesh, spin-polarised): 48 s on 8 vCPUs (Intel Xeon).", "NumPy and SciPy, dipolar sum over the spin density: 32 s on 8 vCPUs (Intel Xeon).", "r²SCAN single point with force-theorem magnetic anisotropy, continued from the converged state, 2 runs (22 atoms, 3×3×3 k-mesh, 6×6×6 k-mesh for the non-self-consistent bands, spin-polarised): 10 to 12 min each on 8 vCPUs (Intel Xeon).", "Together these used 3.2 vCPU-hours."]}}